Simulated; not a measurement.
{"formula": "CsMgPuF6", "space_group": "Imma", "property": "relaxed structure and formation energy", "method": {"name": "r²SCAN+U (U = 1 eV on Pu)", "program": "dft", "known_error": "On 18 oxides and halides of Np and Pu in our tests, each left out of the fit of its elements' energies, it missed measured formation enthalpies by 0.04 eV per atom on average, but, partly against estimated enthalpies, it put some halides 0.05 to 0.27 too low."}, "notes": ["The values with spin–orbit coupling rest on a further run, with no atom moved and the spins started along c. All the others leave it out.", "The hull is built from a list of measured and predicted phases of these elements, in the same method. Most of those were relaxed by a learned potential and then loosely by DFT, which in a few left the potential's cell as it was.", "The energies of the metals with a U, and of O₂, F₂ and Cl₂, each have a shift that is fitted to measured formation enthalpies.", "The density takes Pu's mass number as 244.", "A label such as F1 counts that element's sites, in the structure's order.", "The formation energy is relative to bcc Cs, hcp Mg, Pu's fitted energy and F₂'s fitted energy.", "Our list of phases has no other structure of this formula, so none was compared.", "The moments on plutonium are the spins alone, without the orbital moment, which opposes the spin and is usually as large or larger. The real moments on plutonium, and their order, may be quite different, or they may vanish. With five 5f electrons plutonium's real moment is about 1 μB at most, and with six it is zero, so a larger spin here doesn't mean a larger real moment.", "Plutonium has no stable isotope, so this crystal is radioactive.", "The formation energy isn't corrected for spin–orbit coupling.", "In our tests on NpO₂ and PuO₂, the gap in r²SCAN+U was 0.9 to 1.4 eV too narrow (against the measured gaps in McCleskey et al., J. Appl. Phys. 113, 013515, 2013).", "With spin–orbit coupling a gap in r²SCAN+U is usually too narrow, so it needn't be nearer the real one than the gap without.", "r²SCAN+U can choose the wrong magnetic order, or give one to a crystal that really has none."], "caution": "Some of these results are doubtful; see the notes after them.", "values": {"formation_energy_eV_per_atom": -3.783, "energy_above_hull_meV_per_atom": 50, "band_gap_eV": 2.26, "gap_is_direct": false, "least_direct_gap_eV": 2.27, "density_g_per_cm3": 5.63, "volume_Å3_per_atom": 16.89, "magnetic_order": "ferromagnetic", "kind_of_order_is_decided_in_this_method": false, "net_moment_μB_per_formula_unit": 5.0, "band_gap_with_spin_orbit_eV": 2.1, "dimensions_of_bonding": 3, "is_polar": false, "nearest_neighbours_Å": {"Mg–F": 1.98, "Pu–F": 2.3, "Cs–F": 3.05}, "neighbours": {"Cs": "9 F (1 at 3.05, 4 at 3.09 and 4 at 3.11 Å) [2 more F at 3.73 Å]", "Mg": "6 F (2 at 1.98 and 4 at 1.99 Å) [MgF₆ octahedron, angles 79 to 101°]", "Pu": "8 F (2 at 2.30, 4 at 2.36 and 2 at 2.75 Å)", "F1": "2 Mg at 1.98 Å (141° apart) and 2 Pu at 2.75 Å", "F2": "2 Pu at 2.30 Å (120° apart) and 1 Cs at 3.05 Å", "F3": "1 Mg at 1.99 Å, 1 Pu at 2.36 Å and 2 Cs at 3.09 and 3.11 Å"}, "shortest_distances_of_other_pairs_Å": {"Mg–Mg": 3.72, "Mg–Pu": 3.74, "Cs–Mg": 3.94, "Pu–Pu": 3.99}, "lowest_mixture_of_other_formulas": [{"formula": "Cs7Mg6F19", "space_group": "C2/m", "share_of_atoms": 0.508, "formation_energy_eV_per_atom": -3.485, "structure_is_by_analogy": true}, {"formula": "PuF3", "space_group": "P6_3cm", "share_of_atoms": 0.444, "formation_energy_eV_per_atom": -4.229, "structure_is_by_analogy": true}, {"formula": "MgF2", "space_group": "P4_2/mnm", "share_of_atoms": 0.048, "formation_energy_eV_per_atom": -3.849, "structure_is_from": "the Materials Project"}], "energy_above_that_mixture_meV_per_atom": 50}, "structure": {"cell": {"a": 7.446, "b": 7.975, "c": 10.243}, "sites": [["Cs", "4e", 0, 0.25, 0.5895], ["Mg", "4c", 0.25, 0.25, 0.25], ["Pu", "4a", 0, 0, 0], ["F", "4e", 0, 0.25, 0.1852], ["F", "4e", 0, 0.25, 0.8871], ["F", "16j", 0.236, 0.0705, 0.3841]], "relaxed_in": "r²SCAN+U (U = 1 eV on Pu)", "before_relaxation": {"source": "a calculated one from the Alexandria database", "space_group": "Imma", "cell": {"a": 7.602, "b": 8.072, "c": 10.455}, "sites": [["Cs", "4e", 0, 0.25, 0.5892], ["Mg", "4c", 0.25, 0.25, 0.25], ["Pu", "4a", 0, 0, 0], ["F", "4e", 0, 0.25, 0.2032], ["F", "4e", 0, 0.25, 0.8924], ["F", "16j", 0.2448, 0.0702, 0.3854]]}}, "notes_on_the_results": {"notes": ["DFT reaches this structure both by itself and after a learned potential has taken the relaxation's first steps. No distortion of lower symmetry was looked for, except any that an order of spins or orbitals brings, so the crystal may be unstable against one.", "Through its 6 F, Mg shares edges with 4 Pu, and corners with 2 Mg (Mg–F–Mg 141°). Through its 8 F, Pu shares edges with 4 Mg and 2 Pu. That count leaves out Cs.", "The magnetic order is undecided, since the lowest states are too close to rank with confidence.", "Occupations of the f shells' natural orbitals, out of 1 for each spin, with U = 1 eV on Pu: Pu, majority 1.00, 0.99 × 4, 0.06, 0.05 and minority 0.05, 0.04, 0.02 × 2, 0.01 × 3. These 5f orbitals are found without spin–orbit coupling, which would mix them, so the real states are combinations of them.", "The electrons with a U may settle in several states, and this is the lowest that a search found in this cell.", "The band gap is indirect, from the zone-boundary point k = (0, 0, 1) to a point near k = (0, 0.33, 0). Both edges of the gap belong to the majority spin. The least direct gap within one spin lies at the zone-boundary point k = (0, 0, 1). Here k is in the reciprocal axes of the conventional cell."]}, "run_times": {"relaxation_and_ground_state": ["The learned potential PET-OMat, first guess at the structure, which DFT may not use (18 atoms): 13 s on 4 vCPUs (AMD EPYC).", "r²SCAN+U single point, 11 runs (spin-polarised): from 23 s (18 atoms, 16 k-points, light settings) to 2.6 min (36 atoms, 16 k-points, light settings) on 4 vCPUs (Intel Xeon), summing to 14 min.", "r²SCAN+U single point, 6 runs (spin-polarised): from 27 s (36 atoms, 16 k-points, light settings) to 3.2 min (36 atoms, 64 k-points) on 16 vCPUs, summing to 6.9 min.", "r²SCAN+U search for the lowest filling of the orbitals, 3 runs (18 atoms, 2×2×2 k-mesh, spin-polarised, light settings): 27 s to 2.2 min each on 4 vCPUs (Intel Xeon), summing to 3.1 min.", "r²SCAN+U relaxation, 2 runs (18 atoms, 3×3×3 k-mesh, spin-polarised): 92 s (6 steps) and 3.0 min (13 steps) on 16 vCPUs (Intel Xeon).", "r²SCAN+U single point with band energies, 3 runs (18 atoms, spin-polarised): from 37 s (3×3×3 k-mesh, bands at 17 k-points) to 73 s (128 k-points, bands at 24 k-points) on 16 vCPUs (Intel Xeon), summing to 2.8 min.", "r²SCAN+U+SOC single point with band energies, 2 runs (18 atoms, 3×3×3 k-mesh): 2.1 min (bands at 17 k-points) and 6.1 min (with a search for the band edges over many further k-points) on 16 vCPUs (Intel Xeon).", "Together these used 7.1 vCPU-hours."]}}